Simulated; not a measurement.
{"formula": "Ca6Sb2AsP", "space_group": "P2_1/c", "property": "point defect", "of": {"defect": "O on Sb's site"}, "method": {"name": "r²SCAN+rVV10 supercell at one k-point, searched from several starting structures in PBEsol, corrected for its size, and set against HSE06's band edges", "program": "VASP 6.6.1, with our DFT code for the band edges and the permittivity, and pydefect 0.10.1 for the correction"}, "notes": ["Charges from +1 to −1 were calculated, in a supercell of 60 atoms whose images lie 10.8 Å apart. There, at one mean-value k-point, away from Γ, VASP relaxed 13 defect structures with PBEsol, and then, with r²SCAN+rVV10, the best at each charge that the defect held. A relaxation stops, often at its first step in the second functional, once it is predicted to gain under 4 meV more in the first or 8 meV in the second, and that gain is counted. One that runs out of steps may have up to 50 meV left. The size correction (after Kumagai and Oba) uses a static permittivity of 16 to 28 by axis.", "O₂ is taken as no richer than at 1000 K and 1 bar, and all else is at 0 K.", "The remaining notes are on the crystal's structure and ground state.", "The gap in r²SCAN+rVV10 is typically 20 to 30% too narrow, by our tests."], "values": {"host_band_gap_eV": 1.69, "stable_charges": [1, 0, -1], "transition_levels": [{"charges": "+1/0", "above_valence_band_eV": 1.14, "below_conduction_band_eV": 0.56}, {"charges": "0/-1", "above_valence_band_eV": 1.64, "below_conduction_band_eV": 0.06}], "formation_energy_with_fermi_level_at_valence_band_top_eV": {"+1": 1.18, "0": 2.31, "-1": 3.95}, "formation_energy_with_fermi_level_in_mid_gap_eV": 2.02, "growth_for_these_energies": {"favours_the_defect": "most", "chemical_potentials_from_elements_at_0_K_eV": {"O": -5.91, "Sb": -1.34}, "in_equilibrium_with": ["the phases into which the crystal would decompose, in its place", "solid Ca₃As₂ from our own calculations", "solid Ca₁₆Sb₁₁ from Alexandria", "solid Ca₅Sb₂As (structure by analogy)", "solid Ca₄Sb₂O from the Materials Project"]}, "unpaired_electrons": {"+1": 0, "0": 1, "-1": 0}, "capture_of_a_carrier": {"charge_before": 0, "captures": "hole", "zero_phonon_line_eV": 1.14, "relaxation_energy_eV": 0.47, "mean_phonon_energy_meV": 26, "huang_rhys_factor": 17.9, "classical_barrier_to_nonradiative_capture_eV": 0.23, "emission_peak_if_radiative_eV": 0.67, "emission_width_at_300_K_eV": 0.38}}, "structure": {"cell": {"a": 7.446, "b": 7.862, "c": 12.933, "beta": 125.13}, "sites": [["Ca", "4e", 0.1357, 0.1926, 0.4413], ["Ca", "4e", 0.251, 0.6976, 0.4402], ["Ca", "4e", 0.3712, 0.0525, 0.2526], ["Sb", "4e", 0.2296, 0.0696, 0.7498], ["As", "2a", 0, 0, 0], ["P", "2d", 0.5, 0, 0.5]], "relaxed_in": "r²SCAN+rVV10", "starting_structure": "a calculated one from the Alexandria database"}, "ground_state": {"method": "r²SCAN+rVV10", "program": "our DFT code", "energy_above_hull_meV_per_atom": 13, "magnetic_order": "none"}, "notes_on_the_results": {"notes": ["Aligned by the mean electrostatic potential, HSE06's valence-band top lies 0.17 eV below r²SCAN+rVV10's, and its conduction-band bottom 0.10 eV above r²SCAN+rVV10's, whose gap is 1.43 eV with the supercell's settings. These values leave out spin–orbit coupling, which narrows the ground state's gap by 0.07 eV. Unless it is said below, a deep level stays put while those edges move, so its depth changes by that edge's shift.", "At a charge of +1, it has 4 Ca at 2.25 to 2.36 Å, where Sb had 8 Ca at 3.14 to 3.77 Å (of which 5 Ca are now 5.00 to 5.57 Å away), and lies 2.2 Å off the site. At a charge of 0, with one unpaired electron and 36% of the atoms' spin on two Ca and one O, it has 4 Ca at 2.23 to 2.32 Å, where Sb had 8 Ca at 3.14 to 3.77 Å (of which 5 Ca are now 4.98 to 5.51 Å away), and lies 2.2 Å off the site, and one Ca atom has moved 0.7 Å towards the defect's site. At a charge of −1, it has 4 Ca at 2.21 to 2.27 Å, where Sb had 8 Ca at 3.14 to 3.77 Å (of which 5 Ca are now 4.95 to 5.42 Å away), and lies 2.3 Å off the site, and one Ca atom has moved 0.7 Å towards the defect's site.", "These energies put the crystal 13 meV per atom above its competing phases of other formulas, which is within the functional's error, so it is taken as level with them, which narrows the chemical potentials' range or fixes them.", "At a charge of 0 the defect can capture a hole from the valence-band top, which frees 1.14 eV. The atoms then move, by 3.2 amu^½ Å in mass-weighted distance, and give 0.47 eV to phonons, so the emission peaks at 0.67 eV. Of that relaxation, 0.12 eV is the correction for the cell's size, mostly for the ions' polarisation beyond it. The motion and its forces are only those within the cell. By the forces that set off that motion, the phonons' mean energy is 26 meV, and so the Huang–Rhys factor is 18. That makes the band 0.26 eV wide at half its height in the cold, and 0.38 eV at 300 K. The two states' parabolas cross 0.23 eV up, which is the classical barrier to capture without light. Any error in HSE06's gap passes into these energies. Stiff modes rule the phonons' mean energy, so the Huang–Rhys factor is a lower bound. In our tests in GaN, this method's emission peaks were 0.15 to 0.9 eV too low.", "The level (0/−1) lies inside r²SCAN's own conduction band, and would leave the gap if it moved with that edge to HSE06's. The level (0/−1) lies so near the conduction-band bottom that the charge −1 may not be stable. At a charge of +1, 0 and −1 it has moved so far that it is really an interstitial beside a vacancy. Only the nearest neighbours are listed, so longer bonds may be left out."], "on_the_method": {"known_error": "Twenty donors' levels were 0.15 eV from measured ones on average, but the seven deeper than 0.1 eV were 0.4 off and the worst 1.4; formation energies were 0.5 eV off for Schottky and Frenkel pairs, nearly all in halides, and a like calculation of neutral oxygen vacancies was 0.8 eV off."}}, "run_times": {"this_property": ["Our DFT code, r²SCAN single point (20 atoms, 18 k-points): 20 s on 4 vCPUs (AMD EPYC).", "Our DFT code, r²SCAN single point (20 atoms, 72 k-points): 15 s on 16 vCPUs (AMD EPYC).", "Our DFT code, r²SCAN single point with band energies (20 atoms, 18 k-points, bands at 53 k-points): 15 s on 16 vCPUs (AMD EPYC).", "Our DFT code, r²SCAN single point with band energies (20 atoms, 18 k-points, bands at 5 k-points): 20 s on 4 vCPUs (AMD EPYC).", "Our DFT code, HSE06 single point (20 atoms, 24 k-points): 3.8 min on 32 vCPUs (AMD EPYC).", "Our DFT code, r²SCAN single point with band energies (20 atoms, 36 k-points, bands at 4 k-points): 11 s on 16 vCPUs (AMD EPYC).", "Our DFT code, r²SCAN DFPT Γ-point phonons, permittivity and Born charges with their ground state (20 atoms, 36 k-points, further k-points of its own for the field's response): 3.1 min on 16 vCPUs (Intel Xeon).", "pydefect, finite-size charge corrections, 13 runs: 2 to 4 s each on 4 vCPUs (AMD EPYC), summing to 34 s.", "Its runs, timed or not, include those on the perfect crystal, and any on an element, but not those behind its hull of competing phases."]}}